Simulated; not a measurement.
{"formula": "Tl2Hg3Te4", "space_group": "C2/c", "property": "band gap under pressure", "method": {"name": "r²SCAN+rVV10, from cells of slightly less and more volume with the shape and atoms relaxed, at 0 K", "program": "dft", "known_error": "In our tests of r²SCAN on nine mostly stiff crystals without moments, the gap's dE/d ln V was on average 1.0 eV from the measured one and its dE/dP 7 meV per GPa, though a soft crystal's error per GPa can be many times that."}, "notes": ["The slopes leave out spin–orbit coupling, which can change them.", "The remaining notes are on the crystal's structure and ground state.", "Without spin–orbit coupling, a narrow gap in r²SCAN+rVV10 of a compound of Sb, Te, Hg or Tl can be too wide as well as too narrow.", "With spin–orbit coupling a gap in r²SCAN+rVV10 is usually too narrow, so it needn't be nearer the real one than the gap without."], "caution": "The crystal's structure or ground state is in some doubt; see the notes after the results.", "structure": {"cell": {"a": 12.718, "b": 7.432, "c": 13.809, "beta": 117.38}, "sites": [["Tl", "8f", 0.1561, 0.0887, 0.0424], ["Hg", "4e", 0, 0.1399, 0.25], ["Hg", "8f", 0.0571, 0.3749, 0.6521], ["Te", "8f", 0.1064, 0.3658, 0.4368], ["Te", "8f", 0.1872, 0.0964, 0.7698]], "relaxed_in": "r²SCAN+rVV10", "starting_structure": "a measured one from the Crystallography Open Database"}, "values": {"gap_slope_with_pressure_meV_per_GPa": -108, "gap_slope_with_log_volume_eV": 2.5, "least_direct_gap_slope_with_log_volume_eV": 2.5, "hydrostatic_bulk_modulus_GPa": 23.2}, "ground_state": {"method": "r²SCAN+rVV10", "program": "dft", "energy_above_hull_meV_per_atom": 0, "band_gap_eV": 0.96, "band_gap_with_spin_orbit_eV": 0.82, "magnetic_order": "none"}, "notes_on_the_results": {"notes": ["With 2% less and more volume (steps of 0.02 in ln V), and the shape and atoms relaxed, the pressure changes by +0.49 and −0.43 GPa, which is a bulk modulus of 23.2 GPa. Each 1% of volume changes a by 0.46%, b by 0.01% and c by 0.56%, and the angles too.", "The r²SCAN+rVV10 gap changes by −49 meV when squeezed and by +52 meV when stretched, so dE/d ln V is 2.50 eV and dE/dP is −108.0 meV per GPa.", "The gap stays direct, so the least direct gap has nearly the same slope.", "The remaining notes are on the crystal's structure and ground state.", "The ground state's band edges weren't searched for again with spin–orbit coupling, so its gap with that may be too wide."]}, "run_times": {"this_property": ["r²SCAN+rVV10 relaxation in a fixed cell, 9 runs (18 atoms, 60 k-points): from 33 s to 63 s (both of those: 5 steps) on 16 vCPUs (Intel Xeon), summing to 6.3 min.", "r²SCAN+rVV10 single point with band energies, 3 runs (18 atoms, bands at 34 k-points): from 9 s (15 k-points) to 39 s (50 k-points) on 16 vCPUs, summing to 77 s.", "Together these used 2.0 vCPU-hours."]}}